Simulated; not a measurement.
{"formula": "Mg14MnAl", "space_group": "Amm2", "property": "magnetic ground state among collinear orders", "method": {"name": "r²SCAN", "program": "dft", "known_error": "On metals of V to Ni other than oxides and halides in our tests, it told rightly whether a magnet has a net moment or is an antiferromagnet in 82 of 96, made strong magnets' net moments 14% too large on average, and gave moments to 13 of 22 that have no magnetic order. Its competing phases and elements may have used any of our builds. Put on one zero, their energies agreed within 0.13 meV per atom in nine of ten, but about one magnetic run in fifty ended in another state."}, "notes": ["The moments are spins alone, and a site's is that within a sphere whose radius is about 0.4 of its atom's shortest bond.", "A label such as Mg6 counts that element's sites, in the structure's order.", "Moments that are too large can reverse the polarisation's sign, as they do in iron.", "In our tests r²SCAN made most magnetic metals' net moments too large, a few by over half. A weak moment can be several times too large, and even a large one may not be real."], "caution": "Some of these results are doubtful; see the notes after them.", "structure": {"cell": {"a": 10.106, "b": 6.248, "c": 10.877}, "sites": [["Mg", "2a", 0, 0, 0.0001], ["Mg", "2a", 0, 0, 0.5], ["Mg", "4c", 0.2533, 0, 0.1656], ["Mg", "4c", 0.2535, 0, 0.6647], ["Mg", "4d", 0, 0.2503, 0.7517], ["Mg", "4e", 0.5, 0.2489, 0.7486], ["Mg", "8f", 0.2605, 0.2483, 0.4189], ["Mn", "2b", 0.5, 0, 0.5028], ["Al", "2b", 0.5, 0, 0.0016]], "relaxed_in": "r²SCAN", "starting_structure": "a calculated one from the Alexandria database"}, "values": {"magnetic_order": "ferromagnetic", "kind_of_order_is_decided_in_this_method": true, "net_moment_μB_per_formula_unit": 3.93, "magnetisation_T": 0.13, "site_moments_μB": {"Mg6": -0.05, "Mn": 4.22, "Al": -0.05}, "spin_polarisation_at_fermi_level_percent": -11, "list_of_orders": [{"order": "parallel spins", "energy_meV_per_magnetic_atom": 0}, {"order": "spins opposed in none of the Mn–Mn pairs at 6.23 Å, none at 6.27 Å and all at 10.12 Å", "energy_meV_per_magnetic_atom": 1.7}, {"order": "spins opposed in none of the Mn–Mn pairs at 6.23 Å, half at 6.27 Å and none at 10.12 Å", "energy_meV_per_magnetic_atom": 8.8}, {"order": "spins opposed in none of the Mn–Mn pairs at 6.23 Å, all at 6.27 Å and none at 10.12 Å", "energy_meV_per_magnetic_atom": 16.6}, {"order": "spins opposed in all of the Mn–Mn pairs at 6.23 Å, half at 6.27 Å and all at 10.12 Å", "energy_meV_per_magnetic_atom": 85}]}, "ground_state": {"method": "r²SCAN", "program": "dft", "energy_above_hull_meV_per_atom": 65}, "notes_on_the_results": {"notes": ["By their coarse meshes of k-points, the list's energies can be several meV off.", "The polarisation is averaged over about 0.1 eV, and is negative since it favours the minority spin.", "This is the lowest state found from seven collinear starts. The list's distances and energies, per Mn, are from rougher runs with fewer k-points, on the structure relaxed from parallel spins. With the full k-points, and relaxed only where that promised a gain, the best other state lies 9.5 meV per Mn higher. The list leaves out further states, from +31 up."]}}